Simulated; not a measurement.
{"title": "SiH₂Cl* → SiHCl* + H*, at the two atoms of one dimer (Si–SiH₂Cl and Si–Cl) on Si(001)-2×1, strained by +3.0% in its plane", "sort": "decomposition of an adsorbed fragment", "process": "epitaxy on Si from the vapour, or its doping, pretreatment or contamination", "equation": "SiH₂Cl* → SiHCl* + H*", "surface": "Si(001)-2×1, strained by +3.0% in its plane: rows of dimers, eight to a cell. It is clean but for the reacting site. The site is the two atoms of one dimer (Si and Si), of which the first bears SiH₂Cl and the second Cl. In the equation, * marks a group on the surface.", "series": [{"series": "decomposition of an adsorbed fragment, as the strain changes (reaction: SiH₂Cl* → SiHCl* + H*; crystal: Si; face: (001)-2×1; cover of the other sites: none; other atom's group: Cl; at the two atoms of one dimer (Si–SiH₂Cl and Si–Cl))", "what_changes": "the strain", "here": "strained by +3.0% in its plane"}, {"series": "decomposition of an adsorbed fragment, as the reaction changes (crystal: Si; face: (001)-2×1; cover of the other sites: none; other atom's group: Cl; strain: strained by +3.0% in its plane; at the two atoms of one dimer (Si–SiH₂Cl and Si–Cl))", "what_changes": "the reaction", "here": "SiH₂Cl* → SiHCl* + H*"}], "method": {"slab": "The slab has 7 atomic layers, and was built, before its strain, at the bulk's r²SCAN+rVV10 lattice constants. Its lowest two layers are held, as is the underside's ending of H. The top's reconstruction and cover were chosen, and weren't tested against others. For this record DFT relaxed all but the 64 held atoms of the slab's 149 (Si₁₁₃H₃₄Cl₂), in a periodic cell of 15.84 by 15.84 Å at 90° (2.51 nm²) that is 25 Å high.", "dft": "Plane-wave PAW DFT in our DFT code, with a cutoff of 510 eV (around which the plane waves fade out), the single k-point (0.25, 0.25), Gaussian smearing of 0.02 eV and a dipole correction. Structures were converged on r²SCAN+rVV10's own forces, to 0.03 eV/Å unless a doubt says otherwise, by our optimiser, in which a learned potential only chooses the next point. Each energy is then a single point with a search for lower electronic states, magnetic ones included. The values in HSE06-D3(BJ), rev-vdW-DF2 and RPBE are such single points on r²SCAN+rVV10's structures, and not those methods' own minima or saddles. RPBE has no dispersion term, so can put a state that dispersion binds, as it does a large adsorbed molecule, far too high.", "search": "Paths were searched with the potential PET-MAD (PET-MAD-S 1.6, learned from r²SCAN without spin), with D3(BJ) added. From 13 choices of reacting atoms it relaxed 105 poses with the bonds half made, tried to climb from 16 of them to saddles, and drove the bonds from 10 other starts, and found 5 paths, repeats included. The choices were of these sorts: the group's H moves to a surface Si atom that is two bonds from its site, and its Si atom bonds to a surface Si atom that is bonded to its site; the group's H moves to a surface Si atom that is two bonds from its site, and its Si atom bonds to a surface Si atom that is two bonds from its site; the group's H moves to a surface Si atom that is two bonds from its site, and its Si atom bonds to a surface Si atom that is three or more bonds from its site; the group's H moves to a surface Si atom that is three or more bonds from its site, and its Si atom bonds to a surface Si atom that is bonded to its site; the group's H moves to a surface Si atom that is three or more bonds from its site, and its Si atom bonds to a surface Si atom that is two bonds from its site; the group's H moves to a surface Si atom that is three or more bonds from its site, and its Si atom bonds to a surface Si atom that is three or more bonds from its site. 2 of the lowest paths were then tried in DFT. The record gives one that runs downhill from the gas if there is one, and otherwise the lowest, preferring those without side reactions. Each saddle has a negative curvature in DFT, and was followed down on both sides. A lower path, or another reaction altogether, may exist.", "zero_point_terms": "They are harmonic, from the vibrations of 11 atoms at and around the reacting bonds, with all the others held. Each is for r²SCAN+rVV10's own states, and needn't suit a method whose value is between others.", "warnings": "The optimiser's points go through the program's interface for dynamics, which can warn of a trajectory's energy whenever the search jumps to an unrelated structure. A real change of electronic state at a given structure shows against its single point, and is then listed as a doubt."}, "known_errors": ["This sort of step missed our check against measurements. Against a barrier that we estimated from the measured lifetime of SiH₃ on Si(001) and an assumed prefactor, with zero-point terms added and the lowest of our mechanisms, r²SCAN+rVV10 was 0.34 eV too low (36% of its size). On the same structures the error was 0.34 eV (37%) in HSE06-D3(BJ), 0.53 eV (56%) in rev-vdW-DF2, 0.40 eV (43%) in RPBE.", "In 94 random steps of this kind, a second search with two to four times the tries found a path more than 0.1 eV lower, or one with no barrier, in 6, where barriers averaged 1.0 eV. Six slower ones hadn't ended, and neither search can find a mechanism that wasn't among its routes.", "On our structures, mostly of non-metals, VASP's single points repeated 133 of r²SCAN+rVV10's barriers to 0.008 eV on average (1% of their mean size), and 159 reaction energies to 0.012 eV (1%). A finer k-mesh moved such values by under 0.01 eV on average (under 1%), and by 0.17 eV at most.", "Energies are electronic ones, extrapolated to no smearing, with no zero-point, thermal or entropy terms and no spin–orbit coupling. They hold for this slab and coverage, and the slab's size wasn't varied for this case."], "doubts": ["Some of these results are doubtful; see the notes after them."], "reacting_bonds": {"site_and_mechanism": "the group's H moves to a surface Si atom that is three or more bonds from its site, and its Si atom bonds to a surface Si atom that is two bonds from its site", "bonds_to_form": ["H149–Si8", "Si146–Si7"], "bonds_to_break": ["Si146–H149"]}, "outcome": "One saddle was found on the path.", "values": [{"quantity": "barrier"}, {"quantity": "reverse barrier"}, {"quantity": "reaction energy", "definition": "The energy of the path's end less that of the surface before the step. It's negative where the step releases energy. The product is the minimum in which this path ends, and may not be the lowest.", "eV": {"r²SCAN+rVV10": -0.84, "HSE06-D3(BJ)": -0.74, "rev-vdW-DF2": -0.69, "RPBE": -0.76}, "agreement": "The slab's 3 methods with dispersion agree on the sign, and span 0.15 eV, or 18% of r²SCAN+rVV10's value. RPBE, without dispersion, has the same sign as r²SCAN+rVV10.", "zero_point_term_to_add_eV": {"r²SCAN+rVV10": 0.01}}, {"quantity": "reaction energy to the lowest product found", "definition": "The same equation's energy, to the lowest product of a separate search over sites and conformers, which a learned potential proposed and DFT relaxed. No path to that product was calculated. This case's series take this value. Its route or site, before it relaxed: the group's H moves to a surface Si atom that is three or more bonds from its site, and its Si atom bonds to a surface Si atom that is two bonds from its site. In it Si7 is bonded to Si23, Si146, Si8 and Si19; Si8 is bonded to H149, Si24, Si20 and Si7; Si146 is bonded to H148, Cl147, Si7 and Si11; H149 is bonded to Si8. It's the lower of the two in r²SCAN+rVV10, but in HSE06-D3(BJ), rev-vdW-DF2 and RPBE the product of the plain reaction energy lies lower. It has unpaired, opposed spins, unlike the path's end.", "eV": {"r²SCAN+rVV10": -0.91, "HSE06-D3(BJ)": -0.68, "rev-vdW-DF2": -0.56, "RPBE": -0.59}, "agreement": "The slab's 3 methods with dispersion agree on the sign, and span 0.35 eV, or 38% of r²SCAN+rVV10's value. RPBE, without dispersion, has the same sign as r²SCAN+rVV10."}], "notes": ["The search met a form of the surface 0.09 eV below the one that it began from, and energies count from the lower. A state that doesn't share that form may be too high by about as much.", "HSE06-D3(BJ)'s values are less sure, since the program warned of the surface before the step and the saddle (dispersion reference change)."], "states": {"about": "All of these are r²SCAN+rVV10's, unless a key names another method. An atom's number is its place in the cell, and a bonded neighbour is any atom within about 1.3 times the sum of the covalent radii, which at a saddle can be a mere contact. Energies count from the surface before the step, with any arriving gas far away. An imaginary wavenumber is from DFT's curvature along a direction that the optimiser's model gave, so its size is a lower limit. Stiff vibrations are the harmonic ones above 1300 cm⁻¹, of the atoms around the reacting bonds alone. Bader's charges are left out where their basins were doubtful, and on a slab with covalent bonds between like atoms, where their signs can mislead. Löwdin's are on another scale, and are too positive by the electrons that their orbitals miss, as their mean shows. A slab's gap and edges are those of the whole thin slab at its k-points, surface states and underside included, so they aren't the material's own. Those points omit Γ, so they can overstate even the slab's gap, and serve only to compare states. The dipole is the whole cell's, and is positive where its positive end is on top.", "in_order": [{"state": "the surface before the step", "is": "a minimum", "energy_eV": 0.0, "lengths_Å": {"H149–Si8": 6.7, "Si146–Si7": 4.55, "Si146–H149": 1.48}, "stiff_vibrations_per_cm": [2221, 2236], "bonded_neighbours_Å": {"Si7": "Si8 2.29, Si19 2.38, Si23 2.39", "Si8": "Si7 2.29, Si24 2.35, Si20 2.36", "Si146": "H149 1.48, H148 1.48, Cl147 2.08, Si11 2.33", "H149": "Si146 1.48"}, "loewdin_charges_e": {"Si7": -0.11, "Si8": 0.19, "Si146": 0.65, "H149": -0.06, "mean of all atoms": 0.04}, "gap_eV": {"r²SCAN+rVV10": 0.36, "HSE06-D3(BJ)": 0.71}, "band_edges_from_the_vacuum_eV": {"r²SCAN+rVV10": {"highest_filled": -5.23, "lowest_empty": -4.86}, "HSE06-D3(BJ)": {"highest_filled": -5.39, "lowest_empty": -4.68}}, "dipole_e_Å": -0.36}, {"state": "the path's start", "is": "a minimum", "energy_eV": 0.09, "lengths_Å": {"H149–Si8": 5.11, "Si146–Si7": 5.02, "Si146–H149": 1.48}}, {"state": "the saddle", "is": "a saddle", "energy_eV": 1.46, "lengths_Å": {"H149–Si8": 1.87, "Si146–Si7": 2.8, "Si146–H149": 1.82}, "angles_deg": {"Si146–H149–Si8": 150, "H149–Si146–Si7": 53}, "imaginary_wavenumber_per_cm": 960, "stiff_vibrations_per_cm": [2119], "bonded_neighbours_Å": {"Si7": "Si23 2.34, Si19 2.37, Si8 2.40, Si146 2.80", "Si8": "H149 1.87, Si24 2.40, Si7 2.40, Si20 2.45", "Si146": "H148 1.50, H149 1.82, Cl147 2.07, Si11 2.38, Si7 2.80", "H149": "Si146 1.82, Si8 1.87"}, "loewdin_charges_e": {"Si7": 0.17, "Si8": -0.06, "Si146": 0.51, "H149": -0.01, "mean of all atoms": 0.04}, "gap_eV": {"r²SCAN+rVV10": 0.35, "HSE06-D3(BJ)": 0.7}, "dipole_e_Å": -0.54}, {"state": "the path's end", "is": "a minimum", "energy_eV": -0.84, "lengths_Å": {"H149–Si8": 1.49, "Si146–Si7": 2.41, "Si146–H149": 4.09}, "stiff_vibrations_per_cm": [2141, 2174], "bonded_neighbours_Å": {"Si7": "Si23 2.37, Si146 2.41, Si8 2.41, Si19 2.45", "Si8": "H149 1.49, Si24 2.37, Si20 2.38, Si7 2.41", "Si146": "H148 1.49, Cl147 2.06, Si11 2.40, Si7 2.41", "H149": "Si8 1.49"}, "loewdin_charges_e": {"Si7": -0.01, "Si8": 0.17, "Si146": 0.53, "H149": -0.03, "mean of all atoms": 0.04}, "gap_eV": {"r²SCAN+rVV10": 0.35, "HSE06-D3(BJ)": 0.7}, "dipole_e_Å": -0.47}]}, "structures": {"about": "Positions in Å of the reacting groups and the atoms that hold them, with the vacuum along +z. The slab is periodic in its plane, so two bonded atoms may be printed a cell apart. The minima and saddles are r²SCAN+rVV10's.", "the path's start": "Si7 8.95 3.94 14.33; Si8 11.16 3.98 14.91; Si11 8.73 7.93 14.77; Si19 8.05 1.87 13.63; Si20 11.75 2.06 13.62; Si23 8.03 5.98 13.59; Si24 11.74 5.90 13.62; Si146 7.87 8.10 16.93; Cl147 8.20 10.03 17.58; H148 6.40 7.88 16.91; H149 8.50 7.17 17.89", "the saddle": "Si7 8.75 4.03 14.46; Si8 11.10 4.09 14.95; Si11 8.81 7.71 14.76; Si19 7.98 1.94 13.67; Si20 11.81 2.10 13.72; Si23 8.04 5.96 13.35; Si24 11.78 5.90 13.53; Si146 8.48 6.03 16.41; Cl147 8.87 6.33 18.42; H148 7.03 5.67 16.39; H149 9.93 4.96 16.13", "the path's end": "Si7 8.69 4.17 14.76; Si8 11.09 4.06 14.77; Si11 8.71 7.68 14.77; Si19 8.03 2.04 13.73; Si20 11.75 2.07 13.63; Si23 8.09 5.93 13.29; Si24 11.78 5.94 13.51; Si146 7.96 5.93 16.24; Cl147 8.42 5.91 18.25; H148 6.47 5.94 16.12; H149 11.61 4.09 16.17"}, "notes_on_the_results": {"doubts": ["In at least one state a bare dimer is flat, with opposed spins, where the clean face's are buckled. ", "The program warned of the lowest product in HSE06-D3(BJ) (dispersion reference change).", "Another proposed path, which might be lower, came to nothing in DFT. The path has a hump, at which no saddle was found.", "In the lowest product the tilts of a row that takes no part no longer alternate. Its energy includes that change, which is the surface's own."]}, "run_times": ["relaxations with the learned potential PET-MAD and D3(BJ) (149 atoms): 42 s on 8 vCPUs (AMD EPYC).", "r²SCAN+rVV10 relaxation in our DFT code, with the learned potential PET-MAD choosing the steps, 21 runs (149 atoms): 69 to 1,239 s each on 16 vCPUs (AMD EPYC, Intel Xeon).", "r²SCAN+rVV10 single point in our DFT code, with a search for lower electronic states, 24 runs (149 atoms): 179 to 2,466 s each on 16 vCPUs (AMD EPYC, AMD EPYC 9755, Intel Xeon).", "search for the step's paths with the learned potential PET-MAD and D3(BJ) (149 atoms): 4,661 s on 16 vCPUs (AMD EPYC).", "r²SCAN+rVV10 search for saddles and their ends in our DFT code, with the learned potential PET-MAD choosing the steps (149 atoms): 6,204 s on 16 vCPUs (AMD EPYC).", "rev-vdW-DF2 single point in our DFT code, with a search for lower electronic states, 2 runs (149 atoms): 388 to 781 s each on 16 vCPUs (Intel Xeon).", "RPBE single point in our DFT code, with a search for lower electronic states, 2 runs (149 atoms): 234 to 541 s each on 16 vCPUs (Intel Xeon).", "HSE06-D3(BJ) single point in our DFT code, with a search for lower electronic states (149 atoms): 28 s on one H100.", "rev-vdW-DF2 single points on 2 structures in our DFT code, with a search for lower electronic states (149 atoms): 236 s on 16 vCPUs (AMD EPYC).", "RPBE single points on 2 structures in our DFT code, with a search for lower electronic states (149 atoms): 219 s on 16 vCPUs (AMD EPYC).", "HSE06-D3(BJ) single points on 2 structures in our DFT code, with a search for lower electronic states (149 atoms): 57 s on one H200.", "r²SCAN+rVV10 force constants by finite differences in our DFT code, 3 runs (149 atoms): 622 to 1,999 s each on 16 vCPUs (AMD EPYC, Intel Xeon).", "search for the lowest product with the learned potential PET-MAD and D3(BJ) (149 atoms): 517 s on 16 vCPUs (AMD EPYC).", "HSE06-D3(BJ) single point in our DFT code, with a search for lower electronic states (149 atoms): 2,161 s on 16 vCPUs (Intel Xeon)."]}